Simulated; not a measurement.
{"formula": "AlAs", "crystal": "AlAs", "space_group": "F-43m", "property": "how much a point defect lowers the lattice thermal conductivity", "of": {"defect": "a vacancy on As's site", "site": "4c (0.25, 0.25, 0.25)", "charge": 1, "unpaired_electrons": 0, "masses_amu": {"As": 74.9}, "1e20_per_cm3_as_percent_of_the_atoms": 0.23}, "series": ["Defects on As's site in AlAs, at a charge of +1, as scatterers of heat", "A vacancy on As's site in AlAs, at each charge, as a scatterer of heat", "A vacancy on As's site in different crystals, at a charge of +1, as a scatterer of heat"], "method": {"programs": "VASP 6.6.1 for the forces, phono3py 4.13 for three-phonon scattering and the Boltzmann equation, FourPhonon 1.3 for four-phonon scattering, and our own scripts for the sum over the three lowest branches, isotope scattering (by Tamura's formula), relaxations, force constants and T-matrix", "steps": ["The defect was relaxed in r²SCAN from only 3 starting structures, which ended within 0.01 eV of each other, and the lowest was kept, so a lower structure may have been missed. Its charge and spin were chosen to give a closed shell, and we haven't checked that this charge is the stable one at any Fermi level.", "It was relaxed in r²SCAN in supercells of 64 and 216 sites, and from r²SCAN's structure in HSE06 and in PBEsol in 64, each at that method's own lattice constants, in a uniform background charge. Since one k-point can distort a defect in the small supercell, r²SCAN relaxed it there with 4 symmetric ones, and the force that one alone then leaves was taken out of the other two methods' relaxations. Its distances and stretching constants are given for the large supercell in r²SCAN, and for the small one in the other two.", "In each of those, force constants were calculated for the first neighbours of the vacant site, and for any far-moved or spin-bearing atoms and their neighbours, by moves of ±0.02 Å, with symmetry used for equivalent atoms. In r²SCAN's small supercell that was done for the nearest 16 atoms, out to about the second neighbours, and every method takes the outer ones' part from there. HSE06 and PBEsol take the change from the small supercell to the large one from r²SCAN. Further out, to about 11 Å, the change in the force constants comes from the defect's strain and the pure crystal's third-order constants.", "Each phonon's rate of scattering is the T-matrix's, which holds to all orders for one defect in an endless crystal (after Mingo and others, 2010). It's averaged over the defect's orientations, multiplied by the concentration, and added to the phonon's other rates. A rate that is given for a frequency is a weighted mean over the phonons within about 12% of it, each scaled to it as the fourth power (or within about 20% and as the square, for the pure crystal's). So near a sharp resonance it can be far from the rate at that very frequency. Mass and bonds interfere, so their separate parts don't add up to the whole. A resonance here is a frequency at which one scattering channel's phase shift rises through an odd multiple of π/2, where that channel scatters as strongly as it can. It may be sharp or very broad, and is counted only if the shift goes on by at least 0.1π before it falls back. The shifts are found with the crystal's spectrum smoothed over about 0.2% of its highest frequency, so a resonance that needs a sharper feature of that spectrum, such as a flat band's edge, isn't counted. In 200 tests on coarser grids of frequencies and wavevectors, 96% gave the same result within 3%. In the others the lowest resonance moved by up to 60%, or was found on only one grid.", "The pure crystal was relaxed in each method, at 0 K and with no thermal expansion. HSE06's was relaxed in r²SCAN with the hybrid's change in the forces and stress added, as found in a supercell of 64 atoms.", "Its harmonic force constants come from moving each atom by ±0.02 Å, in r²SCAN in a supercell of 216 atoms. HSE06's and PBEsol's are those, plus the method's own difference from r²SCAN in 64 atoms. Each supercell has one k-point, away from Γ, and a cutoff of 420 eV. The dipoles' long-range part has VASP's Born charges in PBEsol, and the electronic permittivity in r²SCAN from our DFT code. It's multiplied by 0.99 in HSE06 and 0.89 in PBEsol, as fitted to their distant force constants.", "Its third- and fourth-order constants were fitted to the forces in small, randomly shaken supercells, in r²SCAN and in PBEsol. HSE06 has no fit of its own. It takes r²SCAN's, with the third order multiplied by 1.01, the ratio of the two methods' cubic forces in one shaken supercell.", "The conductivity is the lattice's alone, with three-phonon, four-phonon and natural isotope scattering, and is a mean over directions unless one is named. Relaxation times were summed over a mesh of 29,791 wavevectors, except in the three lowest branches, which our own script summed over 6,000 distinct ones that crowd towards Γ. There the three- and four-phonon rates are interpolated, with the three-phonon ones near Γ calculated on meshes two and four times as fine. For longer waves than were calculated, both are taken to fall as the square of the frequency. What the full solution of the Boltzmann equation adds to the relaxation times' result was taken from a mesh of 9,261 wavevectors, and the tunnelling between branches was added."], "known_error": "This method missed our pass mark against measurements at 300 K. For 11 impurities that give few free carriers, r²SCAN's added thermal resistivity is typically off by a factor of 1.6, either way, where the mark was 1.5. The worst three are off by 2.5 to 3, and the conductivity itself typically by 22%. Of 21 pairs of their samples that differ clearly, 15 are in the right order. A twelfth impurity gave no result. It's much worse for dopants that give free carriers. For five in Si, 3C-SiC and GaN, the measured added resistivity is typically four times r²SCAN's, and can be far more, probably because the carriers' own scattering is left out. So these values aren't those of a crystal with that many free carriers. The change in the force constants is cut off beyond the nearest atoms, in every method alike. Against r²SCAN's own forces for a frozen sound wave, on ten dopants, that put the bonds' part of the scattering off by about 10% in the middle of the acoustic band, and by a typical factor of 1.5 (2.7 at worst) at the lowest frequencies tested, either way. Against published calculations of 12 defects, r²SCAN's added resistivity is within 40% for nine. For three shallow dopants it's about two to four times smaller than theirs, which we haven't explained."}, "results": {"r²SCAN": {"mean_conductivity_at_300_K_without_free_carriers_W_per_m_K": {"pure": 99.9, "1e17 per cm³": 98.5, "1e18 per cm³": 89.4, "1e19 per cm³": 58.4, "1e20 per cm³": 20.6, "1e21 per cm³": 5.3}, "defects_per_cm3_that_lower_it_by": {"a tenth": 9.3e+17, "half": 1.6e+19}, "with_1e20_defects_per_cm3": {"fall_at_300_K_percent": 79, "added_thermal_resistivity_at_300_K_m_K_per_kW": 38, "other_conductivities_W_per_m_K": {"at 200 K": {"pure": 173, "with_defects": 25.5}, "at 400 K": {"pure": 68.4, "with_defects": 17.6}, "at 600 K": {"pure": 39.9, "with_defects": 13.8}, "with boundaries that limit free paths to 20 nm, at 300 K": {"pure": 9.52, "with_defects": 6.29}, "with boundaries that limit free paths to 100 nm, at 300 K": {"pure": 27.6, "with_defects": 10.9}, "with boundaries that limit free paths to 1000 nm, at 300 K": {"pure": 68.7, "with_defects": 14.7}}, "below_which_half_of_the_heat_is_carried_by_relaxation_times_at_300_K": {"frequency_THz": {"pure": 2.5}, "free_path_nm": {"pure": 350}}, "mean_scattering_rates_of_phonons_at_300_K_per_ns": {"0.5 THz": {"by_the_defects": 0.37, "in_the_pure_crystal": 1.0}, "1 THz": {"by_the_defects": 15, "in_the_pure_crystal": 3.3}, "1.5 THz": {"by_the_defects": 420, "in_the_pure_crystal": 4.8}, "2 THz": {"by_the_defects": 55, "in_the_pure_crystal": 7.1}, "3 THz": {"by_the_defects": 72, "in_the_pure_crystal": 18}, "4 THz": {"by_the_defects": 97, "in_the_pure_crystal": 54}}}, "lowest_resonance": {"frequency_THz": 1.4}, "the_neighbours_of_the_empty_site": [{"to": "4 Al", "distance_Å": 2.39}], "As's_neighbours_in_the_pure_crystal": [{"to": "4 Al", "distance_Å": 2.46, "stretching_constant_eV_per_Å2": 5.8}]}, "HSE06": {"mean_conductivity_at_300_K_without_free_carriers_W_per_m_K": {"pure": 99.6, "1e17 per cm³": 98.1, "1e18 per cm³": 89.8, "1e19 per cm³": 59.5, "1e20 per cm³": 19.6, "1e21 per cm³": 4.35}, "defects_per_cm3_that_lower_it_by": {"a tenth": 1e+18, "half": 1.7e+19}, "with_1e20_defects_per_cm3": {"fall_at_300_K_percent": 80, "added_thermal_resistivity_at_300_K_m_K_per_kW": 41, "other_conductivities_W_per_m_K": {"at 200 K": {"pure": 173, "with_defects": 23.3}, "at 400 K": {"pure": 68.3, "with_defects": 17.1}, "at 600 K": {"pure": 40.2, "with_defects": 13.7}, "with boundaries that limit free paths to 20 nm, at 300 K": {"pure": 9.58, "with_defects": 6.45}, "with boundaries that limit free paths to 100 nm, at 300 K": {"pure": 27.6, "with_defects": 11.4}, "with boundaries that limit free paths to 1000 nm, at 300 K": {"pure": 68.2, "with_defects": 15.2}}, "below_which_half_of_the_heat_is_carried_by_relaxation_times_at_300_K": {"frequency_THz": {"pure": 2.5}, "free_path_nm": {"pure": 360}}, "mean_scattering_rates_of_phonons_at_300_K_per_ns": {"0.5 THz": {"by_the_defects": 1.1, "in_the_pure_crystal": 1.1}, "1 THz": {"by_the_defects": 380, "in_the_pure_crystal": 3.3}, "1.5 THz": {"by_the_defects": 60, "in_the_pure_crystal": 4.5}, "2 THz": {"by_the_defects": 33, "in_the_pure_crystal": 7.2}, "3 THz": {"by_the_defects": 69, "in_the_pure_crystal": 19}, "4 THz": {"by_the_defects": 96, "in_the_pure_crystal": 46}}}, "lowest_resonance": {"frequency_THz": 1.1}, "the_neighbours_of_the_empty_site": [{"to": "4 Al", "distance_Å": 2.41}], "As's_neighbours_in_the_pure_crystal": [{"to": "4 Al", "distance_Å": 2.46, "stretching_constant_eV_per_Å2": 5.9}]}, "PBEsol": {"mean_conductivity_at_300_K_without_free_carriers_W_per_m_K": {"pure": 70.6, "1e17 per cm³": 69.4, "1e18 per cm³": 62.6, "1e19 per cm³": 42.1, "1e20 per cm³": 16.2, "1e21 per cm³": 4.26}, "defects_per_cm3_that_lower_it_by": {"a tenth": 8.3e+17, "half": 1.7e+19}, "with_1e20_defects_per_cm3": {"fall_at_300_K_percent": 77, "added_thermal_resistivity_at_300_K_m_K_per_kW": 48, "other_conductivities_W_per_m_K": {"at 200 K": {"pure": 122, "with_defects": 20.2}, "at 400 K": {"pure": 48.3, "with_defects": 13.7}, "at 600 K": {"pure": 28.2, "with_defects": 10.4}, "with boundaries that limit free paths to 20 nm, at 300 K": {"pure": 8.2, "with_defects": 5.39}, "with boundaries that limit free paths to 100 nm, at 300 K": {"pure": 21.5, "with_defects": 8.9}, "with boundaries that limit free paths to 1000 nm, at 300 K": {"pure": 47.8, "with_defects": 11.7}}, "below_which_half_of_the_heat_is_carried_by_relaxation_times_at_300_K": {"frequency_THz": {"pure": 2.1}, "free_path_nm": {"pure": 310}}, "mean_scattering_rates_of_phonons_at_300_K_per_ns": {"0.5 THz": {"by_the_defects": 0.7, "in_the_pure_crystal": 1.4}, "1 THz": {"by_the_defects": 100, "in_the_pure_crystal": 3.4}, "1.5 THz": {"by_the_defects": 75, "in_the_pure_crystal": 5.1}, "2 THz": {"by_the_defects": 45, "in_the_pure_crystal": 14}, "3 THz": {"by_the_defects": 93, "in_the_pure_crystal": 35}, "4 THz": {"by_the_defects": 100, "in_the_pure_crystal": 43}}}, "lowest_resonance": {"frequency_THz": 1.2}, "the_neighbours_of_the_empty_site": [{"to": "4 Al", "distance_Å": 2.36}], "As's_neighbours_in_the_pure_crystal": [{"to": "4 Al", "distance_Å": 2.46, "stretching_constant_eV_per_Å2": 5.8}]}}, "agreement": "At 300 K, 1e20 of these defects per cm³ lower the mean conductivity by 79% in r²SCAN, 80% in HSE06 and 77% in PBEsol. So the methods roughly agree on the added resistivity, whose largest value is 1.24 times the smallest. The lowest resonance is at 1.4 THz in r²SCAN, 1.1 THz in HSE06 and 1.2 THz in PBEsol.", "structure": {"host": {"cell_in_Å": {"r²SCAN": {"a": 5.677}, "HSE06": {"a": 5.676}, "PBEsol": {"a": 5.682}}, "sites_in_r²SCAN": [["Al", "4a", 0.0, 0.0, 0.0], ["As", "4c", 0.25, 0.25, 0.25]], "starting_structure": "a measured one from the Crystallography Open Database"}, "nearby_atoms_in_r²SCAN_in_Å_from_the_empty_site_with_x_along_a_and_y_in_the_plane_of_a_and_b": [["Al", -1.38, -1.38, -1.38], ["Al", 1.38, 1.38, -1.38], ["Al", 1.38, -1.38, 1.38], ["Al", -1.38, 1.38, 1.38], ["As", 2.81, 2.81, 0.01], ["As", -2.81, -2.81, 0.01], ["As", -2.81, 0.01, -2.81], ["As", -0.01, 2.81, -2.81], ["As", 2.81, 0.01, 2.81], ["As", -0.01, -2.81, 2.81], ["As", 2.81, -2.81, -0.01], ["As", 0.01, -2.81, -2.81], ["As", 2.81, -0.01, -2.81], ["As", -2.81, 2.81, -0.01], ["As", -2.81, -0.01, 2.81], ["As", 0.01, 2.81, 2.81]]}, "notes": {"on all the methods": ["These values are for this defect alone, spread at random, with no clusters or precipitates. The higher concentrations may be far more than the crystal can dissolve.", "A charged defect comes with free carriers or with other defects that balance its charge, and their own scattering is left out, as is any heat that carriers conduct. For a shallow dopant, the free carriers can scatter more than the dopant does.", "The charge's pull on the ions is included only within the supercell. In 16 tests in r²SCAN, carrying it on to 11 Å by Coulomb's law typically raised the added resistivity by about 10% (from −4 to +21%), so it's probably a little low here, unless other charges screen that pull. The rates at the lowest frequencies typically rose by half, and at most nearly threefold, while some others fell. In 56 more tests it moved the lowest resonance by over 10% in about a tenth, and at most by a factor of two.", "Spin–orbit coupling is left out.", "In r²SCAN, the added resistivity at 1e20 per cm³ changes by 1.8% without the finest mesh of wavevectors, by relaxation times, and by 2% if the second neighbours' own force constants come from the strain alone.", "The pure crystal's own force constants and scattering rates were calculated once beforehand, in 100 core-hours, which the runs below leave out.", "VASP prints its BRMIX warning once in a charged cell's first, rough run, since that starts from neutral atoms' density. That one is harmless."], "on r²SCAN": ["An atom beside the defect is held so loosely that it would move by 0.23 Å (root mean square) along its softest direction at 300 K, against 0.09 Å in the pure crystal. Harmonic force constants describe that poorly, so these values are rough.", "Left free, it lost some of the symmetry of r²SCAN's structure in the small supercell, but gained under 1 meV by that. The single k-point lacks that symmetry too and is the likely cause, so it was relaxed again with the symmetry held, and that is the structure used."], "on HSE06": ["An atom beside the defect is held so loosely that it would move by 0.30 Å (root mean square) along its softest direction at 300 K, against 0.09 Å in the pure crystal. Harmonic force constants describe that poorly, so these values are rough.", "Left free, it lost some of the symmetry of r²SCAN's structure in the small supercell, but gained only 15 meV by that. The single k-point lacks that symmetry too and is the likely cause, so it was relaxed again with the symmetry held, and that is the structure used."], "on PBEsol": ["An atom beside the defect is held so loosely that it would move by 0.27 Å (root mean square) along its softest direction at 300 K, against 0.09 Å in the pure crystal. Harmonic force constants describe that poorly, so these values are rough.", "Left free, it lost some of the symmetry of r²SCAN's structure in the small supercell, but gained under 1 meV by that. The single k-point lacks that symmetry too and is the likely cause, so it was relaxed again with the symmetry held, and that is the structure used."]}, "run_times": ["r²SCAN relaxation in VASP, 5 runs (63 to 215 atoms): 363 to 854 s each on 32 vCPUs (AMD EPYC, Intel Xeon).", "r²SCAN relaxation in VASP (63 atoms): 66 s on 16 vCPUs (AMD EPYC).", "r²SCAN force constants in VASP (63 atoms): 424 s on 16 vCPUs (Intel Xeon).", "the change in the force constants, and the supercell's stability, 4 runs: 1 to 2 s each on 4 vCPUs (AMD EPYC, Intel Xeon).", "r²SCAN force constants in VASP (215 atoms): 921 s on 32 vCPUs (AMD EPYC).", "the change in the force constants, matched between the supercells, 3 runs: 1 s each on 4 vCPUs (Intel Xeon).", "the T-matrix, and the Boltzmann equation in phono3py, 3 runs: 247 to 277 s each on 16 vCPUs (Intel Xeon).", "the scattering's phase shifts, for any resonances, 3 runs: 68 to 78 s each on 16 vCPUs (Intel Xeon).", "HSE06 relaxation in VASP, 2 runs (63 atoms): 315 to 1,234 s each on 16 vCPUs (AMD EPYC).", "HSE06 force constants in VASP (63 atoms): 714 s on 16 vCPUs (Intel Xeon).", "PBEsol relaxation in VASP, 2 runs (63 atoms): 72 to 217 s each on 16 vCPUs (Intel Xeon).", "PBEsol force constants in VASP (63 atoms): 86 s on 16 vCPUs (AMD EPYC)."]}